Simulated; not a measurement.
{"material": "amorphous Si₈₄Ca₉B₇ oxide", "nominal_atomic_percent": {"B": 2.43, "Ca": 3.13, "O": 65.22, "Si": 29.22}, "how_its_cells_were_made": "The learned potential PET-MAD-S 1.6 cooled 6 melts of about 99 atoms (starting temperature 4300 to 4500 K) at 120 K/ps, with its pressure corrected to DFT's, to 45% of their starting temperature, and then to 300 K in a few ps. VASP, in r²SCAN+rVV10 without spin, then relaxed each glass's atoms and volume at 0 K. Springs kept the hot anions from pairing. So fast a quench leaves more disorder than a real glass has, and the composition may really crystallise or unmix.", "cell": "Number 4 of 6. One cell's values scatter about the glass's.", "atoms_in_the_cell": {"B": 2, "Ca": 3, "O": 66, "Si": 30}, "structure": {"method": "A learned potential's quench, last relaxed in r²SCAN+rVV10 by our DFT code.", "cubic_cell_side_angstrom": 11.272, "positions_angstrom": {"B": [[9.9, 7.93, 7.51], [4.68, 1.33, 0.25]], "Ca": [[1.75, 2.16, 0.82], [3.76, 3.05, 9.26], [4.43, 7.42, 9.87]], "O": [[10.37, 3.41, 3.56], [5.85, 4.27, 6.36], [5.66, 4.65, 10.88], [10.61, 4.56, 5.82], [4.1, 2.77, 0.38], [10.23, 8.58, 8.66], [2.1, 10.2, 4.18], [8.85, 8.37, 6.76], [4.57, 1.03, 10.11], [0.87, 5.37, 3.89], [5.32, 10.92, 8.05], [0.57, 8.04, 3.83], [5.96, 5.8, 8.6], [7.24, 5.53, 3.19], [10.29, 11.1, 4.16], [3.15, 5.13, 9.49], [7.33, 3.2, 4.28], [0.58, 6.55, 1.57], [10.6, 6.84, 7.13], [8.08, 8.65, 10.27], [5.64, 1.8, 5.67], [8.51, 3.58, 1.83], [2.39, 7.22, 8.27], [10.15, 10.15, 10.82], [6.83, 6.72, 6.32], [7.92, 2.79, 6.78], [7.92, 7.9, 4.29], [11.22, 10.27, 1.85], [0.86, 6.25, 10.23], [2.35, 8.01, 5.72], [8.8, 10.79, 8.8], [3.93, 5.14, 1.54], [5.31, 7.32, 2.67], [0.99, 0.85, 5.56], [9.5, 4.61, 8.09], [2.74, 6.89, 3.1], [4.54, 9.54, 10.19], [8.32, 7.41, 1.74], [2.75, 11.03, 8.8], [1.08, 1.04, 2.95], [1.24, 11.25, 11.04], [0.93, 8.6, 0.05], [6.39, 7.54, 0.2], [0.15, 0.29, 8.66], [7.36, 3.66, 9.18], [3.33, 1.35, 4.35], [4.2, 6.23, 6.63], [0.23, 9.63, 5.94], [9.85, 0.44, 6.64], [5.91, 3.58, 2.11], [7.95, 5.92, 10.48], [11.19, 3.34, 1.01], [6.01, 1.1, 0.78], [9.68, 6.02, 3.71], [4.34, 8.67, 7.34], [5.59, 0.46, 3.38], [0.93, 4.97, 7.93], [9.47, 2.07, 8.73], [4.5, 10.7, 5.59], [9.89, 7.24, 11.18], [5.71, 9.78, 1.69], [1.87, 2.09, 9.77], [3.92, 7.73, 0.82], [6.59, 9.34, 6.16], [9.86, 1.33, 2.03], [3.85, 0.5, 1.21]], "Si": [[10.03, 2.97, 2.0], [5.47, 8.26, 1.3], [3.93, 6.67, 2.09], [1.81, 5.83, 9.01], [9.28, 9.49, 9.64], [4.95, 4.04, 0.93], [10.94, 11.14, 5.64], [1.13, 6.72, 3.06], [10.66, 4.83, 4.24], [10.86, 0.3, 2.73], [9.89, 0.59, 8.25], [8.19, 7.35, 0.05], [7.56, 8.08, 5.85], [7.3, 3.96, 2.84], [0.18, 7.14, 0.11], [0.28, 10.04, 0.3], [5.72, 5.76, 6.96], [6.71, 3.02, 5.75], [1.51, 0.56, 9.5], [5.23, 9.92, 6.79], [8.3, 6.75, 3.19], [8.59, 3.28, 8.18], [1.94, 0.55, 4.27], [4.81, 0.77, 4.74], [5.32, 0.07, 1.83], [3.26, 7.53, 6.93], [4.31, 10.85, 9.37], [1.31, 8.96, 4.92], [10.74, 5.24, 7.27], [6.82, 5.04, 9.82]]}}, "density": {"method": "The volume that VASP's r²SCAN+rVV10 gave after the learned potential's quench.", "known_error": "It was 4% from the measured density (root mean square) in 45 oxide glasses and dense films.", "g_per_cm3": 2.37}, "thermal_conductivity": {"method": "Calculated by the harmonic theory of Allen and Feldman, in r²SCAN+rVV10 without spin, by our plane-wave PAW DFT code. That relaxed the cell's atoms again at its volume, to 0.003 eV/Å, and found its force constants by perturbation theory, at 500 eV and Γ. They were interpolated to 4×4×4 wavevectors, with the long-ranged forces of the Born charges. A mode's diffusivity sums its couplings to the others by the heat flux, and we gave that sum's delta function a Gaussian's standard deviation of 1.5 meV, which is four spacings of the lower half of the modes. The modes have Bose–Einstein statistics, and the structure is frozen at every temperature. Anharmonicity, the long free paths of sound waves, any electrons' heat and a film's interfaces are left out.", "known_error": "It usually reads low, and it failed its check on films. For about 55 bulk oxide glasses at room temperature, it gave a median 0.8 of the measured value, and 0.65 to 1.1 for eight in ten. About a quarter of those were measured as diffusivities, which we multiplied by our own heat capacities. For 19 oxide and nitride films the median was 0.8 too, but that range was 0.5 to 1.6, and it predicted the changes between one laboratory's films no better than assuming none. In–Zn and In–Ga–Zn oxides read 0.45 to 0.75, and no oxide of Hf or Zr could be checked. Other temperatures are nearly unchecked, and the cold values can be much lower still, as Si₃N₄'s was at 100 K.", "at_300_k_w_per_m_k": 0.919, "along_x_y_and_z_at_300_k_w_per_m_k": [0.839, 0.912, 1.01], "by_temperature_w_per_m_k": {"100 K": 0.456, "150 K": 0.635, "200 K": 0.761, "250 K": 0.851, "300 K": 0.919, "400 K": 1.01, "500 K": 1.07, "600 K": 1.11}}, "dielectric_response": {"method": "Perturbation theory in r²SCAN+rVV10 by our DFT code, on a shifted 2×2×2 mesh, with the ions' part from the harmonic modes at Γ. One soft mode can dominate that part in a cell.", "known_error": "These weren't themselves checked against measurements. In 356 oxide cells both constants were a median 2% above those of a method in VASP, whose static constant erred by about 25% against measured oxides. That one was 1.6 to 1.8 times too high for five of nine films with much La or Zr, and only 0.4 to 0.6 of the four highest measured constants, those of Nb₂O₅, SrTa₂O₆, LaLuO₃ and a bismuth borate.", "electronic_dielectric_constant": 2.26, "static_dielectric_constant": 4.51, "mean_born_charges_e": {"B": 2.24, "Ca": 2.31, "O": -1.63, "Si": 3.21}}, "run_times": ["r²SCAN+rVV10 relaxation, perturbation theory with a field and Allen–Feldman sums in our DFT code (101 atoms): 374 s on 16 vCPUs (AMD EPYC)."]}